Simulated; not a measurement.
{"formula": "Ca7Bi3N2", "space_group": "Cmmm", "property": "electric field gradients and quadrupole couplings", "method": {"name": "r²SCAN+rVV10", "program": "dft", "known_error": "In our tests on 74 crystals, 83 quadrupole couplings of various elements lay typically 10% from the measured ones, and within 25% four times in five, though small ones can be far off."}, "notes": ["The gradients are for atoms at rest. Vzz is the tensor's principal value of largest size. A coupling is the size of eQVzz/h, for the isotope's tabulated quadrupole moment Q (Stone, IAEA, INDC(NDS)-0833, 2021, and for Bi arXiv:2503.19488). A site's number counts its element's sites in the structure's order. The gradients are calculated with harder PAW data than usual, which can change the gradients at elements other than Bi by about a tenth.", "Spin–orbit coupling is left out, which can move the gradients at and beside Bi. In our tests it moved some heavy elements' by next to nothing, and Bi's in Bi₂Se₃ by over half."], "caution": "Some of these results are doubtful; see the notes after them.", "values": {"sites": {"Ca1": {"Vzz_1e21_V_per_m2": -8.4, "asymmetry": 0.04, "isotope": "43Ca", "quadrupole_coupling_size_MHz": 8.29, "highest_NQR_line_MHz": 1.78}, "Ca2": {"Vzz_1e21_V_per_m2": -2.45, "asymmetry": 0.15, "isotope": "43Ca", "quadrupole_coupling_size_MHz": 2.42, "highest_NQR_line_MHz": 0.516}, "Ca3": {"Vzz_1e21_V_per_m2": -8.27, "asymmetry": 0.07, "isotope": "43Ca", "quadrupole_coupling_size_MHz": 8.16, "highest_NQR_line_MHz": 1.75}, "Ca4": {"Vzz_1e21_V_per_m2": -9.55, "asymmetry": 0.05, "isotope": "43Ca", "quadrupole_coupling_size_MHz": 9.42, "highest_NQR_line_MHz": 2.02}, "Bi1": {"Vzz_1e21_V_per_m2": 9.3, "asymmetry": 0.54, "Vzz_axis": "along b", "isotope": "209Bi", "quadrupole_coupling_size_MHz": 94.9, "highest_NQR_line_MHz": 15.4}, "Bi2": {"Vzz_1e21_V_per_m2": 32.8, "asymmetry": 0.16, "Vzz_axis": "along b", "isotope": "209Bi", "quadrupole_coupling_size_MHz": 334, "highest_NQR_line_MHz": 55.6}, "N": {"Vzz_1e21_V_per_m2": -0.94, "asymmetry": 0.28, "isotope": "14N", "quadrupole_coupling_size_MHz": 0.464, "highest_NQR_line_MHz": 0.38}}}, "structure": {"cell": {"a": 4.89, "b": 25.258, "c": 4.792}, "sites": [["Ca", "2a", 0, 0, 0], ["Ca", "4i", 0, 0.1924, 0], ["Ca", "4i", 0, 0.4031, 0], ["Ca", "4j", 0, 0.0963, 0.5], ["Bi", "2c", 0.5, 0, 0.5], ["Bi", "4j", 0, 0.3114, 0.5], ["N", "4i", 0, 0.0971, 0]], "relaxed_in": "r²SCAN+rVV10", "starting_structure": "a calculated one from the Alexandria database"}, "ground_state": {"method": "r²SCAN+rVV10", "program": "dft", "energy_above_hull_meV_per_atom": 65, "magnetic_order": "none"}, "notes_on_the_results": {"notes": ["At Bi2, a coarser mesh of k-points changes the gradient by 6%.", "By Löwdin's projections, Bi1's p orbital along the axis of Vzz holds 1.35 electrons, and the two across it 1.39 each on average; Bi2's p orbital along the axis of Vzz holds 1.23 electrons, and the two across it 1.38 each on average. These counts move charge from anions to cations, so they compare only between sites with like neighbours, and to about 0.03 electron. In our tests an imbalance of under 0.2 electron followed the gradient poorly.", "At Ca1, Ca2, Ca3, Ca4 and N, a coarser mesh of k-points may change the gradient by up to a quarter, or by 0.04 × 10²¹ V/m² where it is small.", "The remaining notes are on the crystal's structure and ground state.", "Another structure of this formula, one from Alexandria in space group I4/mmm, lies 35 meV per atom below the crystal."]}, "run_times": {"this_property": ["r²SCAN+rVV10 single point with electric field gradients, 2 runs (12 atoms, 800 eV cutoff): 43 s (280 k-points) and 78 s (640 k-points) on 16 vCPUs (Intel Xeon).", "r²SCAN+rVV10 single point (12 atoms, 280 k-points): 20 s on 16 vCPUs (Intel Xeon).", "Together these used 38 vCPU-minutes."]}}